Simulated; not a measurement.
{"formula": "La2CoNi2", "space_group": "Immm", "property": "Bader charges", "method": {"name": "r²SCAN, with Bader's analysis of the density", "program": "our DFT code", "known_error": "In our tests on over 100 crystals, our DFT code's and VASP's mean charges of an element differed by 0.01 e in the median, and by about 0.3 e at most, in perchlorates, where our DFT code's match a calculation with all the electrons."}, "notes": ["A Bader charge is not an oxidation state: in a salt it's usually smaller, and in an alloy it also counts how the atoms share the space.", "Our own script averages the atoms' charges, and gives any maximum of the density on a bond between two like atoms of a non-metal or metalloid to those atoms.", "Electrons between the atoms, as in an electride, count as an atom's unless the density has a maximum there.", "The remaining notes are on the crystal's structure and ground state.", "r²SCAN puts the magnetic metals Cr, Fe and Co too low in energy beside many of their compounds, so one that has been made can seem unstable, most of all where that element is among its competing phases.", "r²SCAN can give a metal moments that are too large, or that the real one lacks, and can choose the wrong order."], "values": {"mean_charges_e": {"La": 1.13, "Co": -0.53, "Ni": -0.86}, "mean_basin_volumes_Å3": {"La": 22.9, "Co": 17.9, "Ni": 17.5}}, "structure": {"cell": {"a": 4.232, "b": 5.126, "c": 9.097}, "sites": [["La", "4i", 0, 0, 0.3151], ["Co", "2b", 0, 0.5, 0.5], ["Ni", "4g", 0, 0.2366, 0]], "relaxed_in": "r²SCAN", "starting_structure": "a calculated one from the Alexandria database"}, "ground_state": {"method": "r²SCAN", "program": "our DFT code", "energy_above_hull_meV_per_atom": 60, "magnetic_order": "antiferromagnetic"}, "run_times": {"this_property": ["Our DFT code, r²SCAN single point with Bader charges (10 atoms, 448 k-points, spin-polarised): 57 s on 16 vCPUs (Intel Xeon)."]}}